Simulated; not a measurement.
{"formula": "V5Ru6Ir", "space_group": "Immm", "property": "Mössbauer parameters", "of": {"nucleus": "193Ir"}, "method": {"name": "r²SCAN", "program": "dft", "known_error": "These runs use's own PAW data, which differ from the ground state's."}, "notes": ["Spin–orbit coupling is left out, which can move the gradients at and beside Ir. In our tests it moved some heavy elements' by next to nothing, and Bi's in Bi₂Se₃ by over half."], "structure": {"cell": {"a": 4.046, "b": 6.618, "c": 12.105}, "sites": [["V", "2a", 0, 0, 0], ["V", "4i", 0, 0, 0.3586], ["V", "4j", 0.5, 0, 0.1867], ["Ru", "4h", 0, 0.2848, 0.5], ["Ru", "8l", 0, 0.227, 0.1686], ["Ir", "2d", 0.5, 0, 0.5]], "relaxed_in": "r²SCAN", "starting_structure": "a calculated one from the Alexandria database"}, "values": {"sites": {"Ir": {"isomer_shift_mm_per_s": 1.07, "quadrupole_splitting_mm_per_s": -0.35, "Vzz_1e21_V_per_m2": -2.27, "asymmetry": 0.13, "Vzz_axis": "along c"}}}, "ground_state": {"method": "r²SCAN", "program": "dft", "energy_above_hull_meV_per_atom": 60, "magnetic_order": "none"}, "notes_on_the_results": {"notes": ["The parameters are for atoms at rest. Velocities are for the γ ray of 73 keV. The splitting has the sign of eQVzz, for the ground level's tabulated quadrupole moment Q of +751 mb (Stone, IAEA, INDC(NDS)-0833, 2021).", "By Löwdin's projections in the DFT code, Ir's d orbitals hold 7.87 electrons, and dxy + dx²−y² − (dxz + dyz)/2 − dz² is −0.01, with z along the axis of Vzz. These counts move charge from anions to cations, so they compare only between sites with like neighbours, and to about 0.03 electron. A positive imbalance makes Vzz more positive, but uneven p orbitals, which aren't counted, often outweigh it.", "The isomer shift is against Ir metal, from the density at the nucleus by a straight line that is fitted to the measured shifts of 7 sites. So few sites make the known error itself unsure, and five of them are complex ions, which we calculated in salts of our own choice."]}, "run_times": {"this_property": ["r²SCAN single point with electric field gradients (12 atoms, 1,152 k-points): 2.3 min on 4 vCPUs (Intel Xeon).", "r²SCAN single point with electric field gradients on a coarser k-mesh as a check (12 atoms, 540 k-points): 70 s on 4 vCPUs (Intel Xeon).", "r²SCAN single point (12 atoms, 540 k-points): 81 s on 4 vCPUs (Intel Xeon).", "Together these used 19 vCPU-minutes."]}}